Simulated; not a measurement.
{"formula": "CaBi2Se4", "space_group": "R-3m", "property": "effective masses", "method": {"name": "r²SCAN+rVV10 without spin–orbit coupling or phonons, as the bare bands' conductivity masses, averaged over each edge's carriers at 300 K", "program": "The DFT code and BoltzTraP2 26.3.1", "known_error": "In our tests on two lead chalcogenides, of whose gaps spin–orbit coupling takes much, masses without it were about four times the measured ones or more."}, "notes": ["A carrier's mass is the harmonic mean over directions.", "The distance to the next band is the least at one k-point, among the states within 0.1 eV of the edge.", "The remaining notes are on the crystal's structure and ground state.", "The ground state's two gaps alone don't show whether spin–orbit coupling has inverted the bands.", "Without spin–orbit coupling, the gap in r²SCAN+rVV10 of a compound of Pb, Bi or Po can be far wider than the real one, as it is in PbTe and Bi₂Te₃.", "With spin–orbit coupling a gap in r²SCAN+rVV10 is usually too narrow, unless the bands are inverted, so it needn't be nearer the real one than the gap without."], "caution": "Some of these results are doubtful; see the notes after them.", "values": {"electron_mass_mₑ": 0.24, "electron_masses_by_direction_mₑ": {"in the ab plane": 0.17, "along c": 1.2}, "electron_density_of_states_mass_mₑ": 0.29, "effective_density_of_conduction_states_at_300_K_per_cm3": 4e+18, "conduction_bottom_at": "Γ", "distance_to_the_next_conduction_band_eV": 0.35, "hole_mass_mₑ": 0.6, "hole_masses_by_direction_mₑ": {"in the ab plane": 0.49, "along c": 1.1}, "hole_density_of_states_mass_mₑ": 0.55, "effective_density_of_valence_states_at_300_K_per_cm3": 1e+19, "valence_top_at": "Γ", "distance_to_the_next_valence_band_eV": 0.69}, "structure": {"cell": {"a": 4.159, "c": 39.674}, "sites": [["Ca", "3a", 0, 0, 0], ["Bi", "6c", 0, 0, 0.4257], ["Se", "6c", 0, 0, 0.131], ["Se", "6c", 0, 0, 0.2906]], "relaxed_in": "r²SCAN+rVV10", "starting_structure": "a calculated one from the Alexandria database"}, "ground_state": {"method": "r²SCAN+rVV10", "program": "dft", "energy_above_hull_meV_per_atom": 19, "magnetic_order": "none"}, "notes_on_the_results": {"notes": ["Spin–orbit coupling, which is left out, takes much of HSE06's gap, so the real masses may be far from these, and even several times lighter."]}, "run_times": {"this_property": ["r²SCAN+rVV10 single point with band energies, 4 runs (7 atoms, 64 k-points): from 7 s (bands at 42 k-points) to 13 s (bands at 39 k-points) on 4 vCPUs (AMD EPYC), summing to 41 s.", "r²SCAN+rVV10 single point with band energies, 2 runs (7 atoms, 64 k-points, bands at 320 k-points): 8 to 9 s each on 16 vCPUs (AMD EPYC).", "BoltzTraP2, band interpolation and Boltzmann transport (7 atoms, 3 bands, 175 irreducible k-points): 12 s on 4 vCPUs (AMD EPYC).", "Together these used 8.1 vCPU-minutes."]}}